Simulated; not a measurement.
{"formula": "YNi4Sn12", "space_group": "Im-3", "property": "optical response and colour of a metal", "method": {"name": "r²SCAN", "program": "dft", "known_error": "In our tests on 21 metals, its reflectance near 633 nm missed the measured one by 4 percentage points in the median, but by 19 to 28 in copper, TiN and AuAl₂, and in an earlier test by 38 in VN."}, "notes": ["The spectrum is that of independent particles, without local fields or spin–orbit coupling. The free electrons' damping isn't calculated, but taken as 0.1 eV. The transitions between bands are smeared by 0.1 eV, and their lifetimes, which would smooth peaks and dips, are left out.", "A reflectance is a flat surface's at normal incidence, and the colour is that of its mirror reflection in daylight. They and ε are means over polarisations. The film is free-standing and has that mean ε, and the sunlight is AM1.5G. The sphere is far smaller than the wavelength, and a value for a range is a mean over photon energy.", "The lowest plasmon is taken as the first energy at which ε₁ rises through zero with an ε₂ under 2, or under 5 if that zero is sharp. The strongest peak of energy loss can lie far higher. Over 8 eV ε₁ often grazes zero, so the plasmon can be many eV wide, and another zero could have counted. Its energy hasn't been tested against measurement.", "The remaining notes are on the crystal's structure and ground state.", "r²SCAN puts grey tin, the reference for Sn, about 0.1 eV per atom too far below white tin, the metal (against the real difference in Mehl et al., arXiv:2010.07168). So a metal's formation energy can be about 0.1 eV too high for each Sn atom, as our fit to measured intermetallics also finds, with a wide scatter. That changes its energy above the hull only where elemental Sn is a competing phase."], "values": {"unscreened_plasma_energy_of_free_electrons_eV": 3.43, "lowest_plasmon_eV": 14.29, "interband_onset_eV": null, "reflectance_percent": {"450 nm": 66, "550 nm": 67, "633 nm": 69, "650 nm": 69}, "permittivity_at_633_nm": {"ε1": -13, "ε2": 36}, "interband_ε2": {"0.5 eV": 111, "0.75 eV": 67, "1 eV": 51, "1.25 eV": 54, "1.5 eV": 42, "2 eV": 33, "3 eV": 17, "5 eV": 5.2}, "plasmonic_quality_−ε1/ε2_at_633_nm": 0.37, "colour_CIELAB": {"L*": 86, "a*": 1, "b*": 1, "C*": 2}, "sunlight_absorbed_by_an_opaque_piece_percent": 32, "daylight_through_a_10_nm_film_percent": 14, "absorption_of_a_small_sphere_in_water_um2_per_um3": {"400 to 700 nm": 10, "700 to 1350 nm": 3.1}, "mean_interband_ε2_from_800_to_2500_nm": 59}, "structure": {"cell": {"a": 9.15}, "sites": [["Y", "2a", 0, 0, 0], ["Ni", "8c", 0.25, 0.25, 0.25], ["Sn", "24g", 0, 0.1668, 0.336]], "relaxed_in": "r²SCAN", "starting_structure": "a calculated one from the Alexandria database"}, "ground_state": {"method": "r²SCAN", "program": "dft", "energy_above_hull_meV_per_atom": 64, "magnetic_order": "none"}, "notes_on_the_results": {"notes": ["The mean ε₁ first rises through zero at 0.95 eV, but with an ε₂ of 52 that is too damped to count as a plasmon. The lowest zero that is sharp, or has little loss, is the plasmon at 14.29 eV.", "The mean ε₂ of the transitions between bands is already over 1 at 0.3 eV, the lowest energy that is looked at, so no onset is given. A clear window, in which it stays under 1 just above the plasmon, is looked for only where the plasmon lies under 5 eV.", "The absorption of a small sphere of it in water has no strong, clear peak between 0.5 and 5 eV, but rises to 76 μm² per μm³ by 5 eV. The sphere's plasmon needs ε₁ near −3.5 and a small ε₂."]}, "run_times": {"this_property": ["r²SCAN single point with independent-particle optics (17 atoms, 6×6×6 k-mesh, 261 bands, k·p interpolation between the k-points): 4.2 min on 4 vCPUs (Intel Xeon)."]}}